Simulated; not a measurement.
{"formula": "Ba3SiAs4", "space_group": "Pnma", "property": "relaxed structure and formation energy", "method": {"name": "r²SCAN+rVV10", "program": "dft"}, "notes": ["A learned potential took the relaxation's first steps, and DFT finished it. No distortion of lower symmetry was looked for, except any that an order of spins or orbitals brings, so the crystal may be unstable against one.", "The hull is built from a list of measured and predicted phases of these elements, in the same method. Most of those were relaxed by a learned potential and then loosely by DFT, which in a few left the potential's cell as it was.", "A label such as Ba1 counts that element's sites, in the structure's order.", "The formation energy is relative to bcc Ba, diamond Si and grey As.", "Our list of phases has no other structure of this formula, so none was compared.", "The gap in r²SCAN+rVV10 is typically 20 to 30% too narrow, by our tests."], "values": {"formation_energy_eV_per_atom": -1.089, "energy_above_hull_meV_per_atom": 9, "cohesive_energy_eV_per_atom": 4.06, "band_gap_eV": 1.32, "gap_is_direct": false, "least_direct_gap_eV": 1.42, "density_g_per_cm3": 5.19, "volume_Å3_per_atom": 29.58, "magnetic_order": "none", "dimensions_of_bonding": 3, "is_polar": false, "nearest_neighbours_Å": {"Si–As": 2.29, "Ba–As": 3.14}, "neighbours": {"Ba1": "7 As at 3.17 to 3.52 Å", "Ba2": "8 As (7 at 3.14 to 3.57 and 1 at 4.04 Å), 2 Si at 3.67 and 3.82 Å and 1 Ba at 3.94 Å", "Si": "4 As (1 at 2.29, 1 at 2.34 and 2 at 2.47 Å) [SiAs₄, with angles of 94, 113, 114 and 124°]", "As1": "1 Si at 2.34 Å and 6 Ba at 3.32 to 3.57 Å", "As2": "1 Si at 2.29 Å and 5 Ba (2 at 3.14, 1 at 3.17 and 2 at 3.19 Å)", "As3": "1 Si at 2.47 Å, 1 As at 2.62 Å (Si–As–As 126°) and 6 Ba (5 at 3.35 to 3.55 and 1 at 4.04 Å)"}, "lowest_mixture_of_other_formulas": [{"formula": "Ba4SiAs4", "space_group": "P-43n", "share_of_atoms": 0.562, "formation_energy_eV_per_atom": -1.24, "structure_is_from": "the Materials Project"}, {"formula": "Ba2SiAs4", "space_group": "I-42d", "share_of_atoms": 0.438, "formation_energy_eV_per_atom": -0.917, "structure_is_from": "our own calculations"}], "energy_above_that_mixture_meV_per_atom": 9}, "structure": {"cell": {"a": 8.595, "b": 10.958, "c": 10.051}, "sites": [["Ba", "4c", 0.1645, 0.25, 0.0892], ["Ba", "8d", 0.0301, 0.547, 0.3126], ["Si", "4c", 0.2722, 0.25, 0.5545], ["As", "4c", 0.051, 0.25, 0.4184], ["As", "4c", 0.2146, 0.25, 0.7771], ["As", "8d", 0.1335, 0.551, 0.9709]], "relaxed_in": "r²SCAN+rVV10", "before_relaxation": {"source": "a calculated one from the Alexandria database", "space_group": "Pnma", "cell": {"a": 8.731, "b": 11.076, "c": 10.207}, "sites": [["Ba", "4c", 0.1629, 0.25, 0.0863], ["Ba", "8d", 0.0305, 0.5476, 0.3114], ["Si", "4c", 0.2721, 0.25, 0.5536], ["As", "4c", 0.0526, 0.25, 0.4171], ["As", "4c", 0.2143, 0.25, 0.776], ["As", "8d", 0.1335, 0.5509, 0.9702]]}}, "notes_on_the_results": {"notes": ["Through its 7 As, Ba1 shares faces with 6 Ba, edges with 4 Ba and 1 Si, and corners with 8 Ba and 5 Si. Through its 8 As, Ba2 shares faces with 7 Ba and 1 Si, edges with 2 Ba and 2 Si, and corners with 12 Ba and 1 Si. Through its 4 As, Si shares faces with 2 Ba, edges with 5 Ba, and corners with 7 Ba.", "No moments survive from a start with parallel spins.", "The band gap is indirect, from the zone-boundary point k = (0.5, 0, 0) to a point near k = (0, 0.29, 0.42). The least direct gap lies at a point near k = (0.4, 0.11, 0). Here k is in the reciprocal axes of the conventional cell."], "on_the_method": {"known_error": "On compounds with a large volume per atom in our tests, it missed measured formation enthalpies by 0.06 eV per atom and volumes by 1.7% on average. Its competing phases and elements may have used any of our builds. Put on one zero, their energies agreed within 0.13 meV per atom in nine of ten, but about one magnetic run in fifty ended in another state."}}, "run_times": {"relaxation_and_ground_state": ["The learned potential PET-MAD, first guess at the structure, which DFT may not use (32 atoms): 12 s on 4 vCPUs (AMD EPYC).", "r²SCAN+rVV10 single point, 2 runs (32 atoms): 14 s (54 k-points) and 16 s (12 k-points, spin-polarised) on 16 vCPUs (AMD EPYC).", "r²SCAN+rVV10 relaxation (32 atoms, 12 k-points, 9 steps): 18 s on 16 vCPUs (AMD EPYC).", "r²SCAN+rVV10 single point with band energies, 5 runs (32 atoms, 3×3×3 k-mesh): from 14 s (bands at 7 k-points) to 41 s (bands at 49 k-points) on 16 vCPUs (AMD EPYC), summing to 2.0 min.", "Together these used 46 vCPU-minutes."]}}